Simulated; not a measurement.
{"formula": "Pa(SO4)2Br", "space_group": "P-3m1", "property": "effective masses", "method": {"name": "r²SCAN without spin–orbit coupling or phonons, as the bare bands' conductivity masses, averaged over each edge's carriers at 300 K", "program": "The DFT code and BoltzTraP2 26.3.1"}, "notes": ["A carrier's mass is the harmonic mean over directions.", "The distance to the next band is the least at one k-point, among the states within 0.1 eV of the edge.", "In reality an actinide's 5f bands are much changed by spin–orbit coupling and by correlation, which are left out, so the figures for any edge that is made of them are only a rough guide.", "The remaining notes are on the crystal's structure and ground state.", "Few compounds of Pa have been made, so a missing competing phase is likelier than usual.", "Where empty 5f levels set the gap, that in r²SCAN can be far narrower than a hybrid functional's, and we haven't tested it against measurement.", "With spin–orbit coupling a gap in r²SCAN is usually too narrow, so it needn't be nearer the real one than the gap without."], "caution": "Some of these results are doubtful; see the notes after them.", "values": {"electron_mass_mₑ": 5.0, "electron_masses_by_direction_mₑ": {"in the ab plane": 21, "along c": 2.0}, "electron_density_of_states_mass_mₑ": 7.0, "effective_density_of_conduction_states_at_300_K_per_cm3": 4.7e+20, "conduction_bottom_at": "A", "distance_to_the_next_conduction_band_eV": 0.05, "hole_mass_mₑ": 10, "hole_masses_by_direction_mₑ": {"in the ab plane": 7.5, "along c": 40}, "hole_density_of_states_mass_mₑ": 19, "effective_density_of_valence_states_at_300_K_per_cm3": 2e+21, "valence_top_at": "L", "distance_to_the_next_valence_band_eV": 0.0}, "structure": {"cell": {"a": 6.026, "c": 5.859}, "sites": [["Pa", "1a", 0, 0, 0], ["S", "2d", "1/3", "2/3", 0.2341], ["Br", "1b", 0, 0, 0.5], ["O", "2d", "1/3", "2/3", 0.4764], ["O", "6i", 0.2017, 0.7983, 0.1336]], "relaxed_in": "r²SCAN", "starting_structure": "a calculated one from the Alexandria database"}, "ground_state": {"method": "r²SCAN", "program": "dft", "energy_above_hull_meV_per_atom": 0, "magnetic_order": "none"}, "notes_on_the_results": {"notes": ["With spin–orbit coupling the conduction bottom is at L, so the electrons' masses may differ from these."], "on_the_method": {"known_error": "We have no test on bands as narrow as its electrons' and holes', whose masses depend strongly on the functional, and whose real carriers often hop as small polarons."}}, "run_times": {"this_property": ["r²SCAN single point with band energies, 2 runs (12 atoms, 4×4×4 k-mesh): 20 s (bands at 37 k-points) and 21 s (bands at 42 k-points) on 4 vCPUs (Intel Xeon).", "r²SCAN single point with band energies, 3 runs (12 atoms, 4×4×4 k-mesh): from 4 s (bands at 256 k-points) to 13 s (bands at 320 k-points) on 16 vCPUs, summing to 26 s.", "BoltzTraP2, band interpolation and Boltzmann transport (12 atoms, 8 bands, 295 irreducible k-points): 6 s on 4 vCPUs (AMD EPYC).", "Together these used 10 vCPU-minutes."]}}